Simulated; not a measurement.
{"formula": "Na4In3GaO8", "space_group": "R-3m", "property": "electric field gradients and quadrupole couplings", "method": {"name": "r²SCAN", "program": "dft", "known_error": "In our tests on 74 crystals, 83 quadrupole couplings of various elements lay typically 10% from the measured ones, and within 25% four times in five, though small ones can be far off."}, "notes": ["The gradients are for atoms at rest. Vzz is the tensor's principal value of largest size. A coupling is the size of eQVzz/h, for the isotope's tabulated quadrupole moment Q (Stone, IAEA, INDC(NDS)-0833, 2021). A site's number counts its element's sites in the structure's order.", "Spin–orbit coupling is left out, which can move the gradients at and beside In. In our tests it moved some heavy elements' by next to nothing, and Bi's in Bi₂Se₃ by over half.", "The remaining notes are on the crystal's structure and ground state.", "The gap in r²SCAN is typically 20 to 30% too narrow, by our tests."], "caution": "Some of these results are doubtful; see the notes after them.", "values": {"sites": {"Na1": {"Vzz_1e21_V_per_m2": -0.25, "asymmetry": 0.0, "isotope": "23Na", "quadrupole_coupling_size_MHz": 0.622, "highest_NQR_line_MHz": 0.311}, "Na2": {"Vzz_1e21_V_per_m2": -0.79, "asymmetry": 0.46, "isotope": "23Na", "quadrupole_coupling_size_MHz": 1.98, "highest_NQR_line_MHz": 1.03}, "In": {"Vzz_1e21_V_per_m2": 5.64, "asymmetry": 0.26, "isotope": "115In", "quadrupole_coupling_size_MHz": 105, "highest_NQR_line_MHz": 17.4}, "Ga": {"Vzz_1e21_V_per_m2": 1.76, "asymmetry": 0.0, "Vzz_axis": "along c", "isotope": "69Ga", "quadrupole_coupling_size_MHz": 7.27, "highest_NQR_line_MHz": 3.64}, "O1": {"Vzz_1e21_V_per_m2": -1.41, "asymmetry": 0.0, "isotope": "17O", "quadrupole_coupling_size_MHz": 0.874, "highest_NQR_line_MHz": 0.262}, "O2": {"Vzz_1e21_V_per_m2": 2.85, "asymmetry": 0.93, "isotope": "17O", "quadrupole_coupling_size_MHz": 1.77, "highest_NQR_line_MHz": 0.472}}}, "structure": {"cell": {"a": 6.359, "c": 16.231}, "sites": [["Na", "3a", 0, 0, 0], ["Na", "9e", 0.5, 0, 0], ["In", "9d", 0.5, 0, 0.5], ["Ga", "3b", 0, 0, 0.5], ["O", "6c", 0, 0, 0.2388], ["O", "18h", 0.1579, 0.8421, 0.5692]], "relaxed_in": "r²SCAN", "starting_structure": "a calculated one from the Alexandria database"}, "ground_state": {"method": "r²SCAN", "program": "dft", "energy_above_hull_meV_per_atom": 28, "magnetic_order": "none"}, "notes_on_the_results": {"notes": ["By Löwdin's projections, Ga's p orbital along the axis of Vzz holds 0.45 electrons, and the two across it 0.43 each on average. These counts move charge from anions to cations, so they compare only between sites with like neighbours, and to about 0.03 electron. In our tests an imbalance of under 0.2 electron followed the gradient poorly.", "Where the asymmetry is near 1, Vzz's sign and axis say little."]}, "run_times": {"this_property": ["r²SCAN single point with electric field gradients (16 atoms, 6×6×6 k-mesh): 17 s on 4 vCPUs (Intel Xeon).", "r²SCAN single point (16 atoms, 6×6×6 k-mesh): 23 s on 4 vCPUs (Intel Xeon).", "Together these used 2.7 vCPU-minutes."]}}